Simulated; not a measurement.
{"formula": "Fe2InI8", "space_group": "Cm", "property": "relaxed structure and formation energy", "method": {"name": "r²SCAN+U+rVV10 (U = 2.5 eV on Fe)", "program": "dft", "known_error": "On oxides and halides with a U in our tests, it missed measured formation enthalpies by 0.03 eV per atom and volumes by 2% on average. Its competing phases and elements may have used any of our builds. Put on one zero, their energies agreed within 0.13 meV per atom in nine of ten, but about one magnetic run in fifty ended in another state."}, "notes": ["A learned potential took the relaxation's first steps, and DFT finished it. No distortion of lower symmetry was looked for, except any that an order of spins or orbitals brings, so the crystal may be unstable against one.", "The values with spin–orbit coupling rest on a further run, with no atom moved and the spins started along c. All the others leave it out.", "The hull is built from a list of measured and predicted phases of these elements, in the same method. Most of those were relaxed by a learned potential and then loosely by DFT, which in a few left the potential's cell as it was.", "The energies of the metals with a U, and of O₂, F₂ and Cl₂, each have a shift that is fitted to measured formation enthalpies.", "A label such as Fe1 counts that element's sites, in the structure's order.", "The formation energy is relative to Fe's fitted energy, fcc In and solid I₂.", "Its gap is called direct or indirect in the zone of the magnetic cell, which is twice as large as the crystal's primitive cell and folds its bands.", "In our tests on five chlorides and bromides, the gap in r²SCAN with a U was up to 1.5 eV too narrow.", "With spin–orbit coupling a gap in r²SCAN+U+rVV10 is usually too narrow, so it needn't be nearer the real one than the gap without.", "r²SCAN+U+rVV10 can choose the wrong magnetic order, or give one to a crystal that really has none.", "With a U, an order of the d orbitals can distort a crystal far more than it really does."], "caution": "Some of these results are doubtful; see the notes after them.", "values": {"formation_energy_eV_per_atom": -0.374, "energy_above_hull_meV_per_atom": 85, "band_gap_eV": 0.81, "gap_is_direct": false, "least_direct_gap_eV": 0.99, "density_g_per_cm3": 4.81, "volume_Å3_per_atom": 38.94, "magnetic_order": "antiferromagnetic", "kind_of_order_is_decided_in_this_method": true, "net_moment_μB_per_formula_unit": 0.0, "formation_energy_with_spin_orbit_eV_per_atom": -0.364, "band_gap_with_spin_orbit_eV": 0.69, "dimensions_of_bonding": 1, "is_polar": true, "nearest_neighbours_Å": {"Fe–I": 2.5, "In–I": 2.86}, "neighbours": {"Fe1": "4 I (1 at 2.55, 1 at 2.65 and 2 at 2.70 Å) [FeI₄ tetrahedron, angles 97 to 114°]", "Fe2": "4 I (1 at 2.50, 1 at 2.57 and 2 at 2.61 Å) [FeI₄ tetrahedron, angles 100 to 114°]", "In": "6 I at 2.86 to 3.11 Å [InI₆ octahedron, angles 84 to 94°]", "I1, I2, I5 and I6": "1 Fe at 2.57 to 2.70 Å and 1 In at 2.86 to 3.11 Å (Fe–I–In 84 to 123°)", "I3 and I4": "1 Fe at 2.50 to 2.55 Å"}, "shortest_distances_of_other_pairs_Å": {"Fe–In": 3.72}, "lowest_mixture_of_other_formulas": [{"formula": "FeI2", "space_group": "C2/m", "share_of_atoms": 0.545, "formation_energy_eV_per_atom": -0.431, "structure_is_from": "the Materials Project"}, {"formula": "InI3", "space_group": "C2/m", "share_of_atoms": 0.364, "formation_energy_eV_per_atom": -0.614, "structure_is_by_analogy": true}, {"formula": "I2", "share_of_atoms": 0.091}], "energy_above_that_mixture_meV_per_atom": 85}, "structure": {"cell": {"a": 14.697, "b": 8.438, "c": 6.91, "beta": 91.46}, "sites": [["Fe", "2a", 0, 0, 0], ["Fe", "2a", 0.3534, 0, 0.2208], ["In", "2a", 0.1724, 0, 0.6146], ["I", "2a", 0.0042, 0, 0.3834], ["I", "2a", 0.3555, 0, 0.8495], ["I", "2a", 0.5161, 0, 0.3347], ["I", "2a", 0.8338, 0, 0.8842], ["I", "4b", 0.0994, 0.2401, 0.8582], ["I", "4b", 0.2635, 0.2376, 0.3656]], "relaxed_in": "r²SCAN+U+rVV10 (U = 2.5 eV on Fe)", "before_relaxation": {"source": "a calculated one from the Alexandria database", "space_group": "C2/m", "cell": {"a": 13.719, "b": 10.735, "c": 7.156, "beta": 95.45}, "sites": [["Fe", "4i", 0.1957, 0, 0.6353], ["In", "2a", 0, 0, 0], ["I", "4i", 0.1879, 0, 0.2745], ["I", "4i", 0.3733, 0, 0.7518], ["I", "8j", 0.1012, 0.1847, 0.7707]]}}, "notes_on_the_results": {"notes": ["The crystal's relaxation began in space group C2/m with 11 atoms in the primitive cell, and didn't keep that symmetry.", "Through its 4 I, each Fe shares an edge with 1 In, and a corner with 1 In. Through its 6 I, In shares edges with 2 Fe, and corners with 2 Fe.", "The strongest bonds, judged by their lengths, form chains, and the shortest contact between those is I–I at 4.08 Å.", "No other structure of this formula was found to lie lower.", "Occupations of the d shells' natural orbitals, out of 1 for each spin, with U = 2.5 eV on Fe: Fe2, majority 1.00 × 5 and minority 0.36, 0.33, 0.25, 0.15, 0.08; Fe1, majority 1.00 × 4, 0.99 and minority 0.96, 0.13, 0.12, 0.09, 0.05.", "The electrons with a U may settle in several states, and this is the lowest that a search found in this cell. The orbitals with a U have less symmetry than the starting structure, and the atoms were free to follow.", "Its band edges weren't searched for again with spin–orbit coupling, so its gap with that may be too wide."]}, "run_times": {"relaxation_and_ground_state": ["The learned potential PET-OMat, first guess at the structure, which DFT may not use (11 atoms): 9 s on 4 vCPUs (AMD EPYC).", "r²SCAN+U+rVV10 single point, 6 runs (11 atoms): from 24 s to 2.3 min (both of those: 24 k-points, spin-polarised) on 4 vCPUs (Intel Xeon), summing to 6.0 min.", "r²SCAN+U+rVV10 single point, 25 runs (spin-polarised): from 7 s (22 atoms, 8 k-points, light settings) to 58 s (22 atoms, 30 k-points, light settings) on 16 vCPUs, summing to 12 min.", "r²SCAN+U+rVV10 search for the lowest filling of the orbitals, 3 runs (spin-polarised, light settings): from 2.0 min (22 atoms, 4 k-points) to 6.9 min (11 atoms, 9 k-points) on 4 vCPUs (Intel Xeon), summing to 11 min.", "r²SCAN+U+rVV10 relaxation, 6 runs (spin-polarised): from 24 s (11 atoms, 48 k-points, 2 steps) to 3.2 min (22 atoms, 48 k-points, 7 steps) on 16 vCPUs (Intel Xeon), summing to 8.2 min.", "r²SCAN+U+rVV10 single point, 4 runs (11 atoms, 24 k-points, spin-polarised): 3.2 to 7.7 min each on 4 vCPUs (Intel Xeon), summing to 24 min.", "r²SCAN+U+rVV10 single point with band energies, 4 runs (22 atoms, spin-polarised): from 46 s (18 k-points, bands at 10 k-points) to 3.6 min (48 k-points, bands at 82 k-points) on 16 vCPUs (Intel Xeon), summing to 9.2 min.", "r²SCAN+U+rVV10+SOC single point with band energies (22 atoms, 18 k-points, bands at 10 k-points): 2.1 min on 16 vCPUs (Intel Xeon).", "Together these used 11 vCPU-hours."]}}